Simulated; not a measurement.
{"material": "amorphous As₂₉Se₄₄Te₂₇", "family": "infrared chalcogenide glasses", "design": {"base": "Se", "second": "As", "second_percent": 29, "third": "Te", "third_percent": 27, "fourth": null, "fourth_percent": 0}, "nominal_atomic_percent": {"As": 29.0, "Se": 44.0, "Te": 27.0}, "method": "One cell of this glass, which learned potentials quenched from the melt and DFT then relaxed. One cell's values scatter about the glass's. The melts were cooled under a load, which was chosen to bring six trial glasses near their measured densities. So fast a quench leaves more disorder than a real glass has, and the composition may really crystallise or unmix. VASP then calculated the cells in r²SCAN+rVV10 at one k-point, without spin. A cell counts as relaxed if no force is over 0.15 eV/Å. A learned potential proposes how the ions follow a strain or a field, and directions in which it slides are pinned. That can leave one cell's modulus a fifth too high. The moduli are Voigt's averages, an upper bound. Neighbours are counted within 0.4 Å of the sum of their covalent radii but not across four-membered rings, and their means are over the atoms. The mean bond length averages each kind of bond's median. The formation energy is from the elements' crystals and molecules, whose runs had their own cutoff and k-meshes, with no correction. The electrons' responses are plain r²SCAN's. The spectrum is of independent electrons on a finer mesh, with the empty bands raised by HSE06's shift. Tauc's line is fitted where α is 100,000 to 400,000 per cm. The index is at 1550 nm, from that spectrum alone. The index leaves out the defects' absorption, below the Tauc gap or under 0.25 eV in r²SCAN. A nearly gapless cell's index can be a fifth from the others'.", "check_against_measurements": {"summary": "Against measurements on chalcogenide films and glasses, this method's mean error, and its root-mean-square error in a change, were: density 3% low and 4% (32 cases, and 1 with no value); Young's modulus 14% low and 20% (32 cases); index 7% high and 11% (18 cases); dielectric constant κ 4% high and 24% (8 cases, and 2 with no value); Tauc gap 22% low and 29% (27 cases). Over amorphous materials of all sorts, they were 1% high and 2% for 50 bond lengths, and 1% high and 13% for 53 coordination numbers. Between like materials the Tauc gap did no better than predicting no change. There were too few cases to judge dielectric constant κ. No formation energy or thermal conductivity was compared.", "properties": {"density": {"bar": "met", "least_change_taken_as_resolved": "10%"}, "Young's modulus": {"bar": "missed, with an error in a change of 20%, against a bar of 13% and 44% for predicting no change", "least_change_taken_as_resolved": "22%"}, "refractive index": {"bar": "missed, with an error in a change of 11%, against a bar of 3.5% and 22% for predicting no change", "least_change_taken_as_resolved": "13%"}, "mean bond length": {"bar": "missed, with an error in a change of 2.7% among films, against a bar of 2% and 22% for predicting no change", "least_change_taken_as_resolved": "4%"}, "mean coordination number": {"bar": "missed, with an error in a change of 13% (15% among films), against a bar of 10% and 69% for predicting no change", "least_change_taken_as_resolved": "17%"}}, "failed": {"Tauc gap, between like materials": "an error in a change of 29%, against a bar of 9% and 24% for predicting no change"}}, "atoms_in_the_cell": {"As": 28, "Se": 43, "Te": 26}, "density_g_per_cm3": 4.82, "youngs_modulus_gpa": 14.112, "mean_coordination": 2.33, "mean_bond_length_angstrom": 2.527, "formation_energy_ev_per_atom": 0.026, "refractive_index": 3.335, "tauc_gap_ev": 1.203, "bulk_modulus_gpa": 12.581, "shear_modulus_gpa": 5.374, "hse06_gap_between_levels_at_gamma_ev": 0.379, "failures": ["It gave no response to a field. Its gap in r²SCAN is under 0.25 eV, which is too narrow for a finite field."], "structure_from_the_learned_potential": {"cubic_cell_side_angstrom": 14.388, "positions_angstrom": {"As": [[1.245, 8.849, 8.517], [12.125, 8.604, 11.399], [3.699, 6.829, 9.038], [2.887, 13.471, 6.843], [11.978, 10.053, 2.779], [5.567, 4.392, 11.142], [7.887, 1.884, 11.816], [4.132, 4.507, 6.551], [1.169, 6.283, 4.048], [0.112, 1.362, 10.712], [10.683, 2.162, 3.601], [6.677, 5.212, 4.083], [1.997, 13.584, 12.905], [9.598, 13.121, 13.29], [7.066, 8.221, 1.805], [3.774, 13.977, 1.8], [12.343, 7.201, 5.409], [4.258, 10.289, 3.457], [6.418, 13.075, 4.892], [0.839, 0.374, 3.962], [13.181, 4.003, 2.155], [1.893, 10.362, 11.776], [0.999, 9.475, 2.147], [2.535, 3.492, 12.998], [10.856, 2.028, 10.461], [11.896, 7.897, 0.212], [6.864, 14.377, 9.018], [10.445, 7.207, 8.79]], "Se": [[4.161, 10.445, 5.897], [11.594, 4.722, 0.44], [0.139, 2.563, 4.632], [0.046, 10.237, 10.094], [2.289, 11.48, 2.678], [3.154, 0.298, 4.722], [5.435, 1.44, 7.642], [7.407, 4.59, 1.894], [8.795, 12.669, 5.277], [6.53, 3.373, 13.117], [3.823, 5.502, 12.387], [7.57, 12.095, 14.059], [9.524, 2.857, 8.567], [10.819, 9.454, 7.953], [11.353, 10.346, 0.425], [11.354, 4.568, 3.592], [6.641, 6.377, 0.325], [1.915, 11.392, 6.302], [5.601, 7.34, 3.585], [10.783, 5.968, 6.791], [1.317, 6.67, 9.556], [2.765, 12.443, 10.884], [12.903, 2.43, 9.232], [12.236, 1.471, 1.948], [8.92, 0.984, 13.797], [9.611, 1.083, 7.028], [3.581, 9.218, 9.288], [4.537, 4.08, 4.232], [12.84, 9.165, 6.814], [6.011, 11.885, 2.843], [10.377, 7.374, 12.795], [12.586, 6.851, 9.847], [4.202, 13.546, 13.83], [1.421, 8.67, 4.372], [0.974, 4.64, 14.306], [6.012, 0.451, 11.213], [13.788, 8.062, 13.048], [1.31, 3.516, 10.881], [3.632, 6.842, 6.589], [13.941, 6.564, 2.334], [10.454, 4.15, 11.515], [14.232, 5.871, 6.03], [0.801, 11.586, 13.616]], "Te": [[5.548, 1.557, 1.618], [9.34, 7.254, 2.704], [6.771, 9.077, 5.7], [6.923, 7.189, 8.286], [7.81, 10.844, 7.758], [0.519, 14.356, 7.497], [9.696, 9.641, 4.024], [12.297, 12.486, 3.605], [12.942, 1.235, 12.832], [11.307, 13.275, 9.486], [9.028, 12.463, 10.791], [5.617, 12.025, 8.947], [11.974, 1.569, 5.84], [1.612, 2.493, 7.24], [12.992, 12.896, 11.625], [1.505, 0.92, 1.443], [6.001, 8.55, 12.65], [9.823, 13.604, 3.031], [4.22, 10.137, 14.29], [7.474, 6.253, 10.96], [8.564, 9.723, 13.634], [12.896, 4.337, 12.673], [6.57, 4.456, 7.648], [7.088, 1.054, 3.832], [2.646, 7.982, 0.65], [3.499, 2.139, 9.348]]}}, "structure_relaxed_by_dft": {"cubic_cell_side_angstrom": 14.479, "positions_angstrom": {"As": [[1.152, 8.898, 8.605], [11.901, 8.74, 11.368], [3.433, 6.676, 9.3], [2.945, 13.519, 6.833], [11.985, 10.135, 2.443], [5.476, 4.534, 11.427], [7.778, 1.892, 11.767], [4.293, 4.323, 6.708], [1.199, 6.2, 4.147], [0.301, 1.488, 10.751], [10.645, 2.043, 3.674], [6.844, 5.25, 4.161], [2.134, 13.584, 13.023], [9.676, 13.257, 13.434], [7.083, 8.276, 1.856], [3.888, 13.997, 1.882], [12.362, 7.378, 5.072], [4.539, 10.319, 3.722], [6.763, 13.047, 5.092], [0.786, 0.281, 3.946], [13.065, 3.865, 2.153], [1.707, 10.385, 11.823], [0.979, 9.598, 2.727], [2.53, 3.472, 13.217], [11.154, 2.189, 10.401], [11.871, 8.003, 0.063], [6.926, 14.223, 9.227], [10.458, 8.318, 8.32]], "Se": [[4.337, 10.489, 6.13], [11.678, 4.826, 0.355], [0.046, 2.482, 4.589], [14.425, 10.394, 10.103], [2.545, 11.463, 2.885], [3.085, 0.318, 4.715], [5.548, 1.178, 7.825], [7.42, 4.704, 1.845], [9.177, 12.792, 5.209], [6.475, 3.269, 13.241], [3.762, 5.538, 12.816], [7.647, 12.243, 14.267], [9.74, 2.855, 8.546], [11.466, 10.264, 7.301], [11.297, 10.432, 0.13], [11.21, 4.519, 3.522], [6.348, 6.375, 0.57], [2.057, 11.379, 6.398], [5.791, 7.392, 3.803], [10.529, 6.755, 6.509], [1.04, 6.711, 9.669], [2.852, 12.365, 11.003], [13.228, 2.577, 9.205], [12.154, 1.558, 1.882], [9.165, 1.1, 13.621], [9.727, 0.995, 7.128], [3.482, 9.095, 9.428], [4.719, 4.122, 4.336], [13.324, 9.316, 6.245], [6.207, 11.979, 3.006], [10.312, 7.386, 12.82], [12.212, 7.22, 9.55], [4.265, 13.209, 14.082], [1.867, 8.488, 4.681], [0.823, 4.518, 14.458], [6.044, 0.262, 11.41], [13.689, 8.098, 12.838], [1.496, 3.606, 11.014], [3.594, 6.606, 6.828], [14.283, 6.843, 2.276], [10.619, 4.228, 11.498], [14.047, 5.827, 5.866], [0.72, 11.708, 13.679]], "Te": [[6.006, 1.121, 1.723], [9.419, 7.308, 2.593], [7.07, 9.154, 5.874], [6.857, 7.106, 8.509], [8.107, 11.004, 7.776], [0.6, 14.359, 7.595], [9.749, 9.79, 3.784], [12.469, 12.58, 3.184], [13.171, 1.386, 12.857], [11.365, 13.57, 9.643], [9.212, 12.471, 10.92], [5.87, 11.773, 9.252], [12.142, 1.539, 5.811], [1.726, 2.41, 7.395], [13.084, 13.167, 11.797], [1.584, 0.775, 1.421], [5.673, 9.044, 12.696], [9.971, 13.621, 2.851], [4.24, 9.999, 0.351], [7.292, 6.444, 11.25], [8.358, 9.823, 13.64], [13.037, 4.463, 12.7], [6.75, 4.419, 7.815], [6.51, 1.119, 4.405], [1.92, 7.963, 0.886], [3.627, 2.067, 9.443]]}}, "run_times": ["melt and quench on a learned NEP in LAMMPS, and an anneal on PET-MAD-S 1.6, 6 runs (97 to 103 atoms): 964 to 1,048 s each on 4 vCPUs (AMD EPYC).", "r²SCAN+rVV10 relaxation in VASP, 6 runs (97 to 103 atoms): 1,009 to 3,220 s each on 16 vCPUs (AMD EPYC).", "r²SCAN response to a field in VASP, 2 runs (97 to 103 atoms): 2,682 to 3,964 s each on 16 vCPUs (AMD EPYC).", "r²SCAN+rVV10 force constants in VASP, 2 runs (97 to 103 atoms): 658 to 696 s each on 16 vCPUs (AMD EPYC).", "r²SCAN+rVV10 elastic constants in VASP, 6 runs (97 to 103 atoms): 920 to 1,542 s each on 16 vCPUs (AMD EPYC, Intel Xeon).", "HSE06 levels in VASP, 4 runs (97 to 103 atoms): 161 to 224 s each on 16 vCPUs (AMD EPYC, Intel Xeon).", "r²SCAN optical spectrum in VASP, 4 runs (97 to 103 atoms): 492 to 1,169 s each on 16 vCPUs (AMD EPYC).", "r²SCAN response to a field in VASP, with no result, 2 runs: 104 to 169 s each on 16 vCPUs (AMD EPYC)."]}